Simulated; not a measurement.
{"formula": "Pt", "space_group": "I4/mmm", "property": "band gap", "method": {"name": "HSE06, without phonons or spin–orbit coupling", "program": "dft", "known_error": "In our tests HSE06 closed several narrow gaps, of up to 0.3 eV, and an optical one of 0.75 eV. A zero can also be false where the real crystal has a lower symmetry."}, "structure": {"cell": {"a": 3.378, "c": 2.712}, "sites": [["Pt", "2a", 0, 0, 0]], "relaxed_in": "r²SCAN", "starting_structure": "a calculated one from the Alexandria database"}, "values": {"band_gap_eV": 0.0, "band_gap_with_spin_orbit_eV": null}, "measured": ["Measured on Pt (Fm-3m): band gap 0 eV (a metal, no gap)."], "ground_state": {"method": "r²SCAN", "program": "dft", "energy_above_hull_meV_per_atom": 0, "band_gap_eV": 0.0, "band_gap_with_spin_orbit_eV": 0.0, "magnetic_order": "none"}, "notes_on_the_results": {"notes": ["HSE06 with spin–orbit coupling wasn't run, since so plain a metal would have no gap with it either."]}, "run_times": {"this_property": ["HSE06 single point with band energies (1 atom, 10×10×10 k-mesh, bands at 9 k-points): 21 s on 16 vCPUs (AMD EPYC)."]}}